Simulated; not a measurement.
{"formula": "Zn3WN4", "space_group": "I-42m", "property": "lattice thermal conductivity", "of": {"temperature_K": 600}, "method": {"name": "the phonons' Boltzmann equation with three-phonon, four-phonon and isotope scattering, and wave-like tunnelling between branches, on forces from r²SCAN", "program": "The DFT code, phono3py 4.13 and FourPhonon 1.3, with our own scripts for the force constants", "known_error": "In our test of r²SCAN near 300 K on 44 crystals that are bonded in three dimensions, it lay typically 13% above single crystals' measured values and 50% above polycrystals', and one in ten was off by a factor of 2."}, "notes": ["The crystal is taken as perfectly ordered, and any mixing of its elements on one kind of site, as in a solid solution, would usually lower the conductivity, and greatly if their masses differ widely.", "The conductivity is a mean over directions, for the perfect lattice as it is at 0 K, whether or not that survives to this temperature.", "The force constants were fitted to the forces in 140 randomly displaced supercells, with Born charges found by perturbation theory with r²SCAN.", "The strongest bonds set the cubic forces' share, which says little of a loosely held atom.", "The carriers' medians are weighted by the heat that each mode carries, and that of the free path needn't be the product of the other two. These medians follow whichever modes still carry the heat, so more scattering can raise them.", "Branches are counted from the lowest at each wavevector.", "The phonons' mesh has 1,210 wavevectors, and a listed mode's share of the heat is that of all its equivalent wavevectors together. The modes nearest Γ also stand for the longer waves that the mesh misses, so their shares, and those of the lowest frequencies, depend on the mesh. The four-phonon rates are sampled at random, so the lifetime and share of a mode that is scattered mostly that way can be far off.", "Tunnelling between branches is in the conductivity, and is left out of the shares of the heat and of the medians.", "The grains' walls are taken to scatter every phonon. The values by axis within one grain have the bulk crystal's tunnelling.", "An element's sites are numbered in the order in which the structure lists them.", "Wavevectors q are in the reciprocal axes of the conventional cell.", "The values leave out spin–orbit coupling.", "The remaining notes are on the crystal's structure and ground state.", "The gap in r²SCAN is typically 20 to 30% too narrow, by our tests."], "caution": "The crystal's structure or ground state is in some doubt; see the notes after the results.", "values": {"conductivity_W_per_m_K": 19, "conductivity_by_axis_W_per_m_K": {"a": 18, "b": 18, "c": 19}, "isotopically_pure_conductivity_W_per_m_K": 20, "conductivity_in_100_nm_grains_W_per_m_K": 10, "conductivity_by_axis_within_one_100_nm_grain_W_per_m_K": {"a": 10, "b": 10, "c": 9.4}, "frequency_below_which_heat_is_carried_in_100_nm_grains_cm-1": {"50%": 96, "90%": 167}, "percent_of_heat_by_the_lowest_three_branches_in_100_nm_grains": 67, "lattice_thermal_diffusivity_mm2_per_s": 6.0, "isochoric_heat_capacity_MJ_per_m3_K": 3.13, "heat_carriers": {"median_free_path_nm": 69, "median_speed_km_per_s": 2.9, "median_lifetime_ps": 19, "percent_of_heat_capacity_that_carries_half_the_heat": 1.2}, "frequency_below_which_heat_is_carried_cm-1": {"50%": 69, "90%": 150}, "percent_of_heat_by_frequency_cm-1": {"0 to 20": 2, "20 to 40": 24, "40 to 60": 18, "60 to 80": 14, "80 to 100": 14, "100 to 120": 9, "120 to 140": 7, "140 to 160": 6, "160 to 180": 3, "over 180": 4}, "percent_of_heat_by_branch": {"1": 28, "2": 30, "3": 23, "4": 3, "5": 3, "6": 3, "7 to 24": 12}, "modes_that_carry_the_most_heat": [{"branch": 2, "at": "q = (1/11, 0, 0)", "equivalent_wavevectors": 4, "frequency_cm-1": 22, "speed_km_per_s": 3.4, "lifetime_ps": 290, "percent_of_heat": 4.5}, {"branch": 3, "at": "q = (1/11, 0, 0)", "equivalent_wavevectors": 4, "frequency_cm-1": 36, "speed_km_per_s": 5.4, "lifetime_ps": 90, "percent_of_heat": 3.5}, {"branch": 3, "at": "q = (1/11, 0, 1/5)", "equivalent_wavevectors": 8, "frequency_cm-1": 57, "speed_km_per_s": 5.6, "lifetime_ps": 40, "percent_of_heat": 3.2}, {"branch": 2, "at": "q = (0, 0, 1/5)", "equivalent_wavevectors": 2, "frequency_cm-1": 24, "speed_km_per_s": 3.3, "lifetime_ps": 290, "percent_of_heat": 2.4}, {"branch": 1, "at": "q = (0, 0, 1/5)", "equivalent_wavevectors": 2, "frequency_cm-1": 24, "speed_km_per_s": 3.3, "lifetime_ps": 290, "percent_of_heat": 2.4}, {"branch": 3, "at": "q = (0, 0, 1/5)", "equivalent_wavevectors": 2, "frequency_cm-1": 40, "speed_km_per_s": 5.4, "lifetime_ps": 93, "percent_of_heat": 2.1}, {"branch": 1, "at": "q = (1/11, 0, 0)", "equivalent_wavevectors": 4, "frequency_cm-1": 19, "speed_km_per_s": 3.0, "lifetime_ps": 150, "percent_of_heat": 1.8}, {"branch": 2, "at": "q = (1/11, 1/11, 1/5)", "equivalent_wavevectors": 8, "frequency_cm-1": 32, "speed_km_per_s": 2.8, "lifetime_ps": 100, "percent_of_heat": 1.8}], "heat_capacity_weighted_anharmonic_linewidth_percent_of_frequency": 1.5, "cubic_forces_at_classical_thermal_displacements_percent_of_harmonic": 22, "four_phonon_percent_of_heat_carrying_phonons_scattering": 18, "tunnelling_percent_of_conductivity": 1}, "structure": {"cell": {"a": 4.615, "c": 9.114}, "sites": [["Zn", "2a", 0, 0, 0], ["Zn", "4d", 0, 0.5, 0.25], ["W", "2b", 0, 0, 0.5], ["N", "8i", 0.2341, 0.2341, 0.3813]], "relaxed_in": "r²SCAN", "starting_structure": "a calculated one from the Alexandria database"}, "ground_state": {"method": "r²SCAN", "program": "dft", "energy_above_hull_meV_per_atom": 11, "magnetic_order": "none"}, "notes_on_the_results": {"notes": ["The conductivity would be 27% higher without four-phonon scattering, and unchanged in the relaxation-time approximation.", "Our own correction for the longest sound waves, which phono3py's mesh samples poorly, gives 12% of the conductivity.", "By the fitted force constants, the lowest optical mode at Γ is 146 cm⁻¹, moving the atoms mostly perpendicular to c, with 86% of its kinetic energy on Zn (55% on Zn2 and 31% on Zn1); and the lowest mode of the waves that double the cell, at q = (1/2, 0, 1/2), is 93 cm⁻¹, with 53% of its kinetic energy on W and 38% on Zn (35% on Zn2).", "A separate calculation of its harmonic spectrum, by frozen waves, found no imaginary mode at its own wavevectors.", "The remaining notes are on the crystal's structure and ground state.", "The crystal lies 11 meV per atom above another structure of this formula, one from the Materials Project in space group Pmn2_1."]}, "run_times": {"this_property": ["Drawing of randomly displaced supercells: 1 s on 4 vCPUs (Intel Xeon).", "r²SCAN single point, 142 runs: from 8 s (24 atoms, 12 k-points) to 25 s (40 atoms, 12 k-points) on 4 vCPUs (AMD EPYC), summing to 36 min.", "r²SCAN single point, 2 runs (40 atoms, 16 k-points): 13 s each on 16 vCPUs (AMD EPYC).", "r²SCAN DFPT permittivity and Born charges with their ground state (8 atoms, 147 k-points, further k-points of its own for the field's response): 14 s on 4 vCPUs (AMD EPYC).", "phono3py and FourPhonon, phonon Boltzmann transport with three-phonon scattering and randomly sampled four-phonon processes, after a fit of force constants to given forces (8 atoms, 1,210 three-phonon q-points): 3.2 min on 16 vCPUs (AMD EPYC).", "Together these used 3.4 vCPU-hours."]}}